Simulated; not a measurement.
{"guest": "Pt", "face": "Al₃Ti(110)", "about": "Pt in place of Ti, from the face inwards. That bears on whether it gathers at the face of a growing film of Al3Ti, or is buried in it. The face was cut from the crystal with a = 3.83, c = 8.61 Å, with Al outermost.", "method": "Plane-wave PAW DFT in VASP 6.6.1, with its usual datasets at 450 eV. rev-vdW-DF2 made the structures, from the proposals of the learned potential PET-MAD. RPBE, BEEF-vdW and r²SCAN+rVV10 are single points on those, with all lengths scaled to each one's own lattice. The face is an ideal one, in a small cell with no other defect, and energies are electronic unless they say otherwise. The slab is Al42Ti12, 10.8 Å thick with its lowest 18 atoms held, in a cell of 0.70 nm² by 24.3 Å. Its k-mesh is 3×3 for structures and 4×4 shifted for energies, which are extrapolated from a Gaussian smearing of 0.2 eV, and have a dipole correction. The slab's runs have no spin, and each state was tested for a magnet from one start in rev-vdW-DF2. Against rev-vdW-DF2's, lengths are +1.0% in RPBE, +0.1% in BEEF-vdW, -0.4% in r²SCAN+rVV10. The guest is counted from solid Pt, and the atom that it replaces from solid Ti, which needn't be in equilibrium with this compound.", "search": "One Ti atom was replaced in each of 2 of its planes. At each site, PET-MAD relaxed 32 starts up to 1.5 Å off the site, and DFT the lowest one or two that stayed within 2.4 Å of it and left the other atoms on theirs. Any structure in which whole planes of the film had slid was set aside, even if lower, since these values are for the unfaulted film. The guest may be lower between the atoms, on top of the face, or where a neighbour has filled the site, none of which is sought here, and nor is any barrier.", "known_errors": ["Our check against measurements, mostly quoted ones, had only lone atoms in pure metals, with no halogen and only two on a lattice site. It added the interstitials' zero-point energies. For the deepest H's energy against the enthalpy of solution in the bulk, in 14 cases (H), rev-vdW-DF2 was off by a mean 0.11 eV (24% of their mean size), and by 21% in the changes between them, which met our mark. The first figure is 42% in RPBE, 52% in BEEF-vdW and 23% in r²SCAN+rVV10. For the face's state against the deepest, beside the enthalpy of segregation, in 15 cases (C, S, Si and H), rev-vdW-DF2 was off by a mean 0.29 eV (23% of their mean size), and by 56% in the changes between them, which missed our mark. The first figure is 25% in RPBE, 25% in BEEF-vdW and 30% in r²SCAN+rVV10. Those on a lattice site were off by 0.70 eV (50%) and 0.75 eV (79%), against measurements that we had marked beforehand as weak.", "In random samples, the differences between a case's states and tops moved by a mean 0.01 eV (1% of their mean size) and at most 0.10 eV, in 174 cases, with two more k-points each way in rev-vdW-DF2. Lone atoms' formation energies then moved by a mean 0.01 eV (1% of their mean size) and at most 0.14 eV, in 171 cases. The Bader charges' grid wasn't tested.", "Our DFT code, a second code with its own datasets, differed on the energies between states and tops by a mean 0.02 eV (1% of their mean size) and at most 0.14 eV, in 122 cases, and in r²SCAN+rVV10 by a mean 0.02 eV (1% of their mean size) and at most 0.15 eV, in 122 cases. It didn't repeat the formation energies.", "On lattice sites, a larger slab moved those differences in rev-vdW-DF2 by a mean 0.11 eV (13% of their mean size) and at most 0.53 eV, in 18 cases, and the formation energies by a mean 0.09 eV (5% of their mean size) and at most 0.59 eV, in 20 cases.", "Between the atoms, a larger slab moved those differences in rev-vdW-DF2 by a mean 0.08 eV (4% of their mean size) and at most 0.37 eV, in 9 cases, and the formation energies by a mean 0.05 eV (4% of their mean size) and at most 0.20 eV, in 9 cases.", "With three times the starts, on the same potential, 1 of 119 states and 1 of 15 tops were new or over 0.05 eV lower."], "sites": [{"site_under_the_outermost_atoms_Å": 1.3, "the_guest_lies": "in the site", "formation_energy_eV": {"rev-vdW-DF2": -0.24, "RPBE": -0.22, "BEEF-vdW": -0.22, "r²SCAN+rVV10": -0.15, "range": "0.09 eV, 43% of their mean size", "signs": "agree"}, "energy_over_that_at_4.0_Å_eV": {"rev-vdW-DF2": 0.12, "RPBE": 0.16, "BEEF-vdW": 0.11, "r²SCAN+rVV10": 0.14, "range": "0.05 eV, 38% of their mean size", "signs": "agree"}, "in_rev-vdW-DF2": {"move_off_the_site_Å": 0.21, "height_over_the_clean_face's_outermost_atoms_Å": -1.46, "nearest_neighbours_Å": {"Al": [2.54, 2.69, 2.69, 2.84, 2.84, 2.84, 2.84, 3.03, 3.03, 3.03, 3.04]}, "bader_charge_e": -2.58, "largest_move_of_a_film_atom_Å": 0.14, "it_and_its_neighbours_Å": "Pt 0.00 0.00 -1.46; Al 0.00 0.00 -4.00; Al -2.36 -1.25 -1.15; Al 2.36 1.25 -1.15; Al 0.19 2.57 -2.65; Al -2.23 1.29 -2.65; Al 2.23 -1.29 -2.64; Al -0.19 -2.57 -2.65; Al -2.21 1.35 0.10; Al -0.12 -2.60 0.10; Al 0.13 2.60 0.10; Al 2.22 -1.36 0.11"}}, {"site_under_the_outermost_atoms_Å": 4.0, "the_guest_lies": "in the site", "formation_energy_eV": {"rev-vdW-DF2": -0.36, "RPBE": -0.38, "BEEF-vdW": -0.32, "r²SCAN+rVV10": -0.3, "range": "0.08 eV, 24% of their mean size", "signs": "agree"}, "in_rev-vdW-DF2": {"move_off_the_site_Å": 0.03, "height_over_the_clean_face's_outermost_atoms_Å": -4.06, "nearest_neighbours_Å": {"Al": [2.65, 2.67, 2.68, 2.89, 2.89, 2.89, 2.89, 2.91, 2.95, 2.95, 2.95, 2.95]}, "bader_charge_e": -2.51, "largest_move_of_a_film_atom_Å": 0.08, "it_and_its_neighbours_Å": "Pt 0.00 0.00 -4.06; Al 0.00 0.00 -6.70; Al -2.36 -1.25 -3.94; Al 2.36 1.25 -3.94; Al -0.19 -2.56 -5.38; Al -2.23 1.28 -5.38; Al 2.23 -1.28 -5.38; Al 0.20 2.56 -5.38; Al 0.01 0.00 -1.15; Al -0.19 -2.56 -2.62; Al -2.23 1.28 -2.62; Al 2.23 -1.28 -2.62; Al 0.20 2.57 -2.62"}}], "run_times": ["rev-vdW-DF2 single points on a crystal at several volumes in VASP, 3 runs (1 to 4 atoms): 353 to 546 s each on 16 vCPUs (AMD EPYC, Intel Xeon).", "RPBE single points on a crystal at several volumes in VASP, 3 runs (1 to 4 atoms): 21 to 63 s each on 16 vCPUs (AMD EPYC).", "BEEF-vdW single points on a crystal at several volumes in VASP, 3 runs (1 to 4 atoms): 467 to 553 s each on 16 vCPUs (AMD EPYC).", "r²SCAN+rVV10 single points on a crystal at several volumes in VASP, 3 runs (1 to 4 atoms): 132 to 242 s each on 16 vCPUs (AMD EPYC).", "a search with the learned potential PET-MAD, 3 runs (54 atoms): 29 to 49 s each on 16 vCPUs (AMD EPYC).", "rev-vdW-DF2 relaxation of a slab in VASP, with the learned potential PET-MAD choosing the steps, 4 runs (54 atoms): 495 to 995 s each on 16 vCPUs (AMD EPYC, Intel Xeon).", "rev-vdW-DF2 single point on a slab in VASP, with Bader's charges by critic2, 3 runs (54 atoms): 446 to 1,061 s each on 16 vCPUs (AMD EPYC).", "RPBE, BEEF-vdW and r²SCAN+rVV10 single points on a slab in VASP, 3 runs (54 atoms): 1,322 to 2,775 s each on 16 vCPUs (AMD EPYC).", "rev-vdW-DF2 test for spin in VASP, 3 runs (54 atoms): 953 to 1,296 s each on 16 vCPUs (AMD EPYC, Intel Xeon)."]}